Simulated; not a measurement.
{"formula": "BaSrCu10", "space_group": "Pmmm", "property": "Bader charges", "method": {"name": "r²SCAN, with Bader's analysis of the density", "program": "our DFT code", "known_error": "In our tests on over 100 crystals, our DFT code's and VASP's mean charges of an element differed by 0.01 e in the median, and by about 0.3 e at most, in perchlorates, where our DFT code's match a calculation with all the electrons."}, "notes": ["A Bader charge is not an oxidation state: in a salt it's usually smaller, and in an alloy it also counts how the atoms share the space.", "Our own script averages the atoms' charges, and gives any maximum of the density on a bond between two like atoms of a non-metal or metalloid to those atoms.", "Electrons between the atoms, as in an electride, count as an atom's unless the density has a maximum there."], "values": {"mean_charges_e": {"Ba": 1.16, "Sr": 1.34, "Cu": -0.25}, "mean_basin_volumes_Å3": {"Ba": 23.5, "Sr": 17.5, "Cu": 15.3}}, "structure": {"cell": {"a": 3.959, "b": 5.313, "c": 9.207}, "sites": [["Ba", "1a", 0, 0, 0], ["Sr", "1g", 0, 0.5, 0.5], ["Cu", "1d", 0.5, 0, 0.5], ["Cu", "1f", 0.5, 0.5, 0], ["Cu", "2q", 0, 0, 0.3378], ["Cu", "2r", 0, 0.5, 0.1714], ["Cu", "4v", 0.5, 0.2545, 0.2575]], "relaxed_in": "r²SCAN", "starting_structure": "a calculated one from the Alexandria database"}, "ground_state": {"method": "r²SCAN", "program": "our DFT code", "energy_above_hull_meV_per_atom": 37, "magnetic_order": "none"}, "run_times": {"this_property": ["Our DFT code, r²SCAN single point with Bader charges (12 atoms, 448 k-points): 49 s on 4 vCPUs (AMD EPYC)."]}}